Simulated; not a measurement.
{"formula": "SrSn2Bi2", "space_group": "P2_1/m", "property": "electric field gradients and quadrupole couplings", "method": {"name": "r²SCAN+rVV10", "program": "dft", "known_error": "In our tests on 74 crystals, 83 quadrupole couplings of various elements lay typically 10% from the measured ones, and within 25% four times in five, though small ones can be far off."}, "notes": ["The gradients are for atoms at rest. Vzz is the tensor's principal value of largest size. A coupling is the size of eQVzz/h, for the isotope's tabulated quadrupole moment Q (Stone, IAEA, INDC(NDS)-0833, 2021, and for Bi arXiv:2503.19488). A site's number counts its element's sites in the structure's order. The gradients are calculated with harder PAW data than usual, which can change the gradients at elements other than Bi by about a tenth.", "Spin–orbit coupling is left out, which can move the gradients at and beside Sn and Bi. In our tests it moved some heavy elements' by next to nothing, and Bi's in Bi₂Se₃ by over half."], "caution": "Some of these results are doubtful; see the notes after them.", "values": {"sites": {"Sr": {"Vzz_1e21_V_per_m2": 1.54, "asymmetry": 0.32, "isotope": "87Sr", "quadrupole_coupling_size_MHz": 11.3, "highest_NQR_line_MHz": 1.87}, "Sn1": {"Vzz_1e21_V_per_m2": -6.58, "asymmetry": 0.91}, "Sn2": {"Vzz_1e21_V_per_m2": 10.6, "asymmetry": 0.25}, "Bi1": {"Vzz_1e21_V_per_m2": -73.8, "asymmetry": 0.84, "Vzz_axis": "at 85° to its shortest bond (to Sn)", "isotope": "209Bi", "quadrupole_coupling_size_MHz": 753, "highest_NQR_line_MHz": 118}, "Bi2": {"Vzz_1e21_V_per_m2": -64.7, "asymmetry": 0.13, "Vzz_axis": "at 87° to its shortest bond (to Bi)", "isotope": "209Bi", "quadrupole_coupling_size_MHz": 660, "highest_NQR_line_MHz": 110}}}, "structure": {"cell": {"a": 5.311, "b": 4.535, "c": 13.318, "beta": 101.08}, "sites": [["Sr", "2e", 0.1227, 0.25, 0.2947], ["Sn", "2e", 0.5354, 0.25, 0.1043], ["Sn", "2e", 1.0865, 0.25, 0.9303], ["Bi", "2e", 0.3931, 0.25, 0.7322], ["Bi", "2e", 0.6989, 0.25, 0.487]], "relaxed_in": "r²SCAN+rVV10", "starting_structure": "a calculated one from the Alexandria database"}, "ground_state": {"method": "r²SCAN+rVV10", "program": "dft", "energy_above_hull_meV_per_atom": 90, "magnetic_order": "none"}, "notes_on_the_results": {"notes": ["By Löwdin's projections, Bi1's p orbital along the axis of Vzz holds 1.33 electrons, and the two across it 0.98 each on average; Bi2's p orbital along the axis of Vzz holds 1.29 electrons, and the two across it 0.99 each on average. These counts move charge from anions to cations, so they compare only between sites with like neighbours, and to about 0.03 electron. In our tests such counts followed large changes of a gradient, but not always those of about 10%.", "At Sr, Sn1 and Sn2, a coarser mesh of k-points may change the gradient by up to a quarter, or by 0.04 × 10²¹ V/m² where it is small.", "Where the asymmetry is near 1, Vzz's sign and axis say little.", "The remaining notes are on the crystal's structure and ground state.", "The crystal's relaxation moved far from the starting structure.", "Another structure of this formula, one built by analogy with a form of SrSn₂As₂, in space group R-3m, lies 34 meV per atom below the crystal."]}, "run_times": {"this_property": ["r²SCAN+rVV10 single point with electric field gradients, 2 runs (10 atoms, 800 eV cutoff): 62 s (600 k-points) and 2.1 min (1,248 k-points) on 16 vCPUs (AMD EPYC).", "r²SCAN+rVV10 single point (10 atoms, 288 k-points): 15 s on 16 vCPUs (AMD EPYC).", "Together these used 54 vCPU-minutes."]}}